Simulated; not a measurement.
{"formula": "InAsO3", "space_group": "R3m", "property": "infrared spectrum", "method": {"name": "r²SCAN, from the harmonic vibrations at Γ and the Born charges", "program": "our DFT code", "known_error": "In our tests of r²SCAN on 200 measured infrared and Raman lines of 41 crystals, half of the frequencies were within 1.6% and nine in ten within 7%, soft ones worst, but no intensity was compared with a measurement."}, "notes": ["By symmetry, the optical modes are 3A1 + 4E, seen in both Raman and infrared spectra; and A2, seen in neither.", "Only a few kinds of bond are examined in naming a mode's motion, so it may also stretch others.", "The lines are at their harmonic, transverse frequencies. Stability away from Γ wasn't calculated. Intensities are areas, averaged over directions and for a mole of the formula as it's written. A relative one has the largest as 100, and is null where symmetry forbids the line. Brackets give the direction of the field that is absorbed. Only the main shares of the kinetic energy are given.", "The remaining notes are on the crystal's structure and ground state.", "The gap in r²SCAN is typically 20 to 30% too narrow, by our tests."], "structure": {"cell": {"a": 5.813, "c": 7.986}, "sites": [["In", "3a", 0, 0, 0], ["As", "3a", 0, 0, 0.3554], ["O", "9b", 0.1885, 0.8115, 0.8898]], "relaxed_in": "r²SCAN", "starting_structure": "a calculated one from the Alexandria database"}, "values": {"infrared_active_lines": 7, "strongest_line_cm-1": 610, "its_intensity_km_per_mol": 1602, "total_intensity_km_per_mol": 2922, "highest_polar_longitudinal_frequency_cm-1": 759, "lines": [{"frequency_cm-1": 145, "symmetry": "A2", "relative_intensity": null, "raman_active": false, "kinetic_energy": "O 100%", "motion": "turns AsO₃ groups"}, {"frequency_cm-1": 169, "symmetry": "E (⊥ c)", "relative_intensity": 4, "raman_active": true, "kinetic_energy": "As 44%, In 42%"}, {"frequency_cm-1": 221, "symmetry": "A1 (∥ c)", "relative_intensity": 6, "raman_active": true, "kinetic_energy": "In 50%, As 38%"}, {"frequency_cm-1": 293, "symmetry": "E (⊥ c)", "relative_intensity": 31, "raman_active": true, "kinetic_energy": "O 88%"}, {"frequency_cm-1": 461, "symmetry": "E (⊥ c)", "relative_intensity": 3, "raman_active": true, "kinetic_energy": "O 86%", "motion": "stretches In–O"}, {"frequency_cm-1": 515, "symmetry": "A1 (∥ c)", "relative_intensity": 37, "raman_active": true, "kinetic_energy": "O 72%, As 26%", "motion": "bends AsO₃ groups"}, {"frequency_cm-1": 610, "symmetry": "E (⊥ c)", "relative_intensity": 100, "raman_active": true, "kinetic_energy": "O 91%", "motion": "stretches As–O antisymmetrically"}, {"frequency_cm-1": 759, "symmetry": "A1 (∥ c)", "relative_intensity": 0, "raman_active": true, "kinetic_energy": "O 95%", "motion": "stretches As–O symmetrically"}]}, "ground_state": {"method": "r²SCAN", "program": "our DFT code", "energy_above_hull_meV_per_atom": 39, "magnetic_order": "none"}, "repeats": [{"of": "the infrared spectrum", "report": ["Where the record gives no value, any figure that this repeat has for it isn't a value either.", "The force constants were calculated again, by displacements in VASP with r²SCAN, on the first calculation's structure, with no atom relaxed again. The highest mode lies at 757 cm⁻¹. The line at 610 cm⁻¹ moves to 611. The strengths rest on Born charges from finite fields in VASP with r²SCAN. The strongest line, at 611 cm⁻¹ and of symmetry E, has 1606 km/mol for each formula unit. All the infrared modes together have 2911, or 37.36 km/mol for each Å³. The strongest has 55% of the whole spectrum's strength."]}], "notes_on_the_results": {"notes": ["The Born charges, as means over directions and each element's atoms, are 3.45 for In, 2.35 for As and −1.93 for O. A line's dipole needn't follow from the mean Born charges, since their principal values run from −2.94 to −1.13 for O."]}, "run_times": {"this_property": ["Our DFT code, r²SCAN DFPT Γ-point phonons, permittivity and Born charges with their ground state (5 atoms, 112 k-points, further k-points of its own for the field's response): 25 s on 4 vCPUs (Intel Xeon 6975P-C)."]}}